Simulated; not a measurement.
{"formula": "Yb2CuGe4O12", "space_group": "P-1", "property": "a calculation that gave no result", "of": {"calculation": "the dielectric response"}, "method": {"name": "the dielectric response, for the crystal as relaxed in r²SCAN", "program": "dft"}, "notes": ["Perturbation theory here doesn't take r²SCAN with spin. So this calculation moves atoms for the vibrations and the Born charges, and takes the electronic permittivity from HSE06, or failing that from PBEsol. It also repeats the whole in PBEsol, for comparison.", "The remaining notes are on the crystal's structure and ground state.", "r²SCAN binds trivalent Yb too weakly, by about 0.6 eV for each Yb atom beyond its usual error, and divalent YbCl₂ by 0.4, in our tests against measurement. It also puts Yb's filled 4f levels too high, which narrows the gap of a compound of divalent Yb or closes it. r²SCAN binds monovalent Cu in oxides too weakly against divalent Cu and the metal, by about 0.1 eV for each Cu atom in our test against measurement. So it makes Cu₂O unstable against CuO and Cu, though the real one is stable.", "Beside the open 4f shell of trivalent Ce, Eu or Yb, the gap in r²SCAN usually opens at the 4f levels, and was 4 to 8 times too narrow in our tests on five oxides.", "r²SCAN can choose the wrong magnetic order, or give one to a crystal that really has none."], "caution": "The crystal's structure or ground state is in some doubt; see the notes after the results.", "structure": {"cell": {"a": 4.934, "b": 7.105, "c": 7.798, "alpha": 66.87, "beta": 87.61, "gamma": 77.63}, "sites": [["Yb", "2i", 0.0458, 0.7695, 0.4528], ["Cu", "1a", 0, 0, 0], ["Ge", "2i", 0.4206, 0.382, 0.7904], ["Ge", "2i", 0.4616, 0.1639, 0.2235], ["O", "2i", 0.2505, 0.0142, 0.7973], ["O", "2i", 0.2234, 0.4241, 0.5955], ["O", "2i", 0.2494, 0.7709, 0.1949], ["O", "2i", 0.2681, 0.3016, 0.008], ["O", "2i", 0.2258, 0.0661, 0.3891], ["O", "2i", 0.4024, 0.6587, 0.7141]], "relaxed_in": "r²SCAN", "starting_structure": "a calculated one from the Materials Project"}, "ground_state": {"method": "r²SCAN", "program": "dft", "energy_above_hull_meV_per_atom": 46, "magnetic_order": "ferrimagnetic", "kind_of_order_is_decided_in_this_method": false}, "notes_on_the_results": {"notes": ["The electrons did not reach self-consistency.", "The remaining notes are on the crystal's structure and ground state.", "The magnetic order is undecided, since the lowest states are too close to rank with confidence."]}, "run_times": {"this_calculation": ["r²SCAN single point with Berry-phase polarisation (19 atoms, 240 k-points, spin-polarised): 10 min on 16 vCPUs (Intel Xeon).", "r²SCAN single point with Berry-phase polarisation, with its SCF unconverged, 31 runs (19 atoms, 240 k-points, spin-polarised): 11 to 24 min each on 16 vCPUs, summing to 7.7 h.", "Together these used 127 vCPU-hours."]}}